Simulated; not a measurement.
{"formula": "CeS2", "space_group": "Pnma", "property": "electric field gradients and quadrupole couplings", "method": {"name": "r²SCAN", "program": "dft", "known_error": "In our tests on 74 crystals, none a known magnet or with a U, 83 quadrupole couplings lay typically 10% from the measured ones, but small ones can be far off, and in four salts with nearly degenerate d orbitals Fe's Mössbauer splittings were mostly 1.6 to 3 times too large."}, "notes": ["The gradients are for atoms at rest. Vzz is the tensor's principal value of largest size. A coupling is the size of eQVzz/h, for the isotope's tabulated quadrupole moment Q (Stone, IAEA, INDC(NDS)-0833, 2021). A site's number counts its element's sites in the structure's order.", "Spin–orbit coupling is left out, which can move the gradients at and beside Ce. In our tests it moved some heavy elements' by next to nothing, and Bi's in Bi₂Se₃ by over half.", "The gradients are those of the magnetic state, whose order, uneven filling of the orbitals or slight distortion can give a site a gradient or an asymmetry that the structure's symmetry forbids. Where it makes a site's atoms differ, the largest is given. An NQR line leaves out the hyperfine field of that order, which would split it.", "The remaining notes are on the crystal's structure and ground state.", "r²SCAN leaves the 4f electron of trivalent Ce at the Fermi level, which can make an insulator a metal. A partly filled 4f shell has several states in r²SCAN, and a calculation can end in one that is up to 0.1 eV per atom above the lowest.", "r²SCAN can give a metal moments that are too large, or that the real one lacks, and can choose the wrong order."], "caution": "The crystal's structure or ground state is in some doubt; see the notes after the results.", "values": {"sites": {"Ce": {"Vzz_1e21_V_per_m2": null}, "S1": {"Vzz_1e21_V_per_m2": 23.4, "asymmetry": 0.12, "Vzz_axis": "towards a neighbouring S", "isotope": "33S", "quadrupole_coupling_size_MHz": 39.2, "highest_NQR_line_MHz": 19.6}, "S2": {"Vzz_1e21_V_per_m2": 22.6, "asymmetry": 0.2, "Vzz_axis": "towards a neighbouring S", "isotope": "33S", "quadrupole_coupling_size_MHz": 37.9, "highest_NQR_line_MHz": 19.1}, "S3": {"Vzz_1e21_V_per_m2": -2.63, "asymmetry": 0.64, "Vzz_axis": "along b (towards a neighbouring Ce)", "isotope": "33S", "quadrupole_coupling_size_MHz": 4.41, "highest_NQR_line_MHz": 2.35}}}, "structure": {"cell": {"a": 8.08, "b": 16.289, "c": 4.105}, "sites": [["Ce", "8d", 0.1292, 0.1115, 0.2198], ["S", "4c", 0.1018, 0.25, 0.6612], ["S", "4c", 0.3936, 0.25, 0.1458], ["S", "8d", 0.1252, 0.5671, 0.241]], "relaxed_in": "r²SCAN", "starting_structure": "a measured one from the Crystallography Open Database"}, "ground_state": {"method": "r²SCAN", "program": "dft", "energy_above_hull_meV_per_atom": 7, "magnetic_order": "ferromagnetic", "kind_of_order_is_decided_in_this_method": false}, "notes_on_the_results": {"notes": ["In 10²¹ V/m², Vzz comes out as +6.38 (asymmetry 0.67) at Ce. That isn't given as a value, since the f shell may be partly filled, and this calculation can't be relied on for which of its orbitals are filled.", "By Löwdin's projections, S1's p orbital along the axis of Vzz holds 1.07 electrons, and the two across it 1.64 each on average; S2's p orbital along the axis of Vzz holds 1.09 electrons, and the two across it 1.66 each on average; S3's p orbital along the axis of Vzz holds 1.61 electrons, and the two across it 1.56 each on average. These counts move charge from anions to cations, so they compare only between sites with like neighbours, and to about 0.03 electron. In our tests such counts followed large changes of a gradient, but not always those of about 10%.", "The remaining notes are on the crystal's structure and ground state.", "The crystal's relaxation moved far from the starting structure.", "The magnetic order is undecided, since the lowest states are too close to rank with confidence.", "The ground state's bands, in r²SCAN, touch or overlap only slightly, and that functional can close a real gap."]}, "run_times": {"this_property": ["r²SCAN single point with electric field gradients, 2 runs (24 atoms, spin-polarised): 8.7 min (360 k-points) and 9.8 min (180 k-points) on 16 vCPUs (AMD EPYC).", "r²SCAN single point (24 atoms, 180 k-points, spin-polarised): 11 min on 16 vCPUs (AMD EPYC).", "Together these used 7.8 vCPU-hours."]}}